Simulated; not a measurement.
{"material": "amorphous Ge₂₈As₂₆Sb₁₅Se₃₁", "nominal_atomic_percent": {"As": 26.0, "Ge": 28.0, "Sb": 15.0, "Se": 31.0}, "how_its_cells_were_made": "A learned potential (a NEP) cooled 6 melts of about 100 atoms (starting temperature 1200 K) at 0.7 K/ps, under 0.3 GPa, and another, PET-MAD, annealed them. VASP, in r²SCAN+rVV10 without spin, then relaxed each glass's atoms and volume at 0 K. The melts were cooled under a load, which was chosen to bring six trial glasses near their measured densities. So fast a quench leaves more disorder than a real glass has, and the composition may really crystallise or unmix.", "cell": "Number 4 of 6. One cell's values scatter about the glass's.", "atoms_in_the_cell": {"As": 27, "Ge": 29, "Sb": 15, "Se": 32}, "structure": {"method": "A learned potential's quench, last relaxed in r²SCAN+rVV10 by our DFT code.", "cubic_cell_side_angstrom": 14.086, "positions_angstrom": {"As": [[7.52, 9.08, 7.84], [5.18, 0.99, 9.38], [1.39, 12.92, 7.09], [7.44, 13.33, 5.67], [10.39, 10.33, 1.68], [2.04, 13.04, 2.45], [3.91, 1.85, 7.33], [3.51, 9.03, 13.38], [8.46, 11.13, 5.17], [5.81, 12.35, 7.29], [5.61, 3.38, 9.97], [2.99, 0.12, 5.78], [0.6, 8.2, 11.28], [0.92, 0.43, 8.9], [5.5, 1.71, 13.31], [12.43, 3.33, 7.55], [7.16, 10.45, 0.15], [11.99, 5.27, 6.04], [6.34, 10.24, 6.08], [2.47, 3.05, 2.41], [3.57, 14.03, 0.82], [10.68, 2.82, 11.06], [7.14, 2.65, 11.75], [9.05, 10.5, 9.2], [2.92, 7.27, 11.7], [1.9, 1.7, 0.38], [7.21, 8.47, 3.23]], "Ge": [[3.73, 12.39, 4.16], [8.51, 6.74, 4.46], [10.53, 11.61, 11.4], [9.18, 7.62, 6.72], [1.1, 8.22, 2.11], [10.11, 11.13, 7.04], [6.33, 7.33, 9.13], [1.79, 1.07, 3.76], [10.41, 0.66, 1.38], [9.55, 6.17, 8.75], [3.36, 12.76, 12.74], [9.38, 11.45, 13.7], [7.47, 4.58, 3.95], [12.06, 9.21, 0.18], [6.89, 3.73, 7.91], [7.91, 11.74, 2.27], [12.8, 13.35, 9.13], [11.09, 4.04, 3.96], [12.3, 4.27, 9.85], [13.43, 13.29, 5.68], [6.07, 13.01, 3.59], [3.89, 0.81, 11.52], [1.38, 9.97, 12.75], [7.48, 12.38, 9.1], [1.76, 6.34, 7.51], [11.73, 12.21, 2.61], [4.18, 8.26, 9.83], [5.04, 10.81, 12.23], [13.9, 5.73, 4.45]], "Sb": [[8.87, 0.58, 11.33], [14.06, 4.17, 2.19], [1.02, 9.64, 8.97], [0.74, 6.24, 0.33], [11.15, 13.75, 7.02], [3.29, 3.13, 12.64], [12.49, 2.4, 12.99], [9.09, 4.35, 12.57], [4.9, 5.53, 1.22], [0.93, 2.76, 7.34], [3.42, 9.51, 2.47], [4.87, 7.27, 3.55], [6.17, 1.99, 5.81], [8.09, 7.99, 0.74], [10.44, 3.33, 0.87]], "Se": [[9.27, 3.86, 8.28], [8.68, 0.37, 8.74], [1.99, 4.56, 9.07], [13.94, 4.12, 11.62], [13.39, 11.46, 4.13], [8.08, 6.74, 10.58], [13.62, 1.33, 4.54], [7.29, 4.51, 1.58], [11.1, 9.01, 6.38], [13.92, 7.67, 7.66], [8.44, 13.59, 0.42], [10.27, 13.84, 3.62], [2.85, 10.34, 4.96], [4.24, 10.61, 9.83], [12.47, 13.62, 0.81], [6.02, 5.88, 7.28], [12.26, 6.81, 0.28], [12.83, 10.97, 8.72], [1.12, 12.2, 12.01], [13.76, 8.09, 3.98], [11.78, 9.59, 11.94], [10.47, 6.37, 3.22], [6.85, 12.84, 11.35], [8.96, 2.85, 4.54], [5.39, 1.16, 3.19], [6.01, 7.01, 13.51], [5.25, 4.19, 4.68], [0.14, 10.16, 0.86], [3.43, 8.03, 7.56], [1.99, 5.35, 5.36], [11.53, 6.51, 9.99], [12.08, 13.61, 11.38]]}}, "density": {"method": "The volume that VASP's r²SCAN+rVV10 gave after the learned potential's quench.", "known_error": "It was about 4% under the measured density in 32 chalcogenide glasses and films.", "g_per_cm3": 5.04}, "thermal_conductivity": {"method": "Calculated by the harmonic theory of Allen and Feldman, in r²SCAN+rVV10 without spin, by our plane-wave PAW DFT code. That relaxed the cell's atoms again at its volume, to 0.003 eV/Å, and found its force constants by perturbation theory, at 300 eV and Γ. They were interpolated to 4×4×4 wavevectors, with the long-ranged forces of the Born charges. A mode's diffusivity sums its couplings to the others by the heat flux, and we gave that sum's delta function a Gaussian's standard deviation of 0.43 meV, which is four spacings of the lower half of the modes. The modes have Bose–Einstein statistics, and the structure is frozen at every temperature. Anharmonicity, the long free paths of sound waves, any electrons' heat and a film's interfaces are left out.", "known_error": "It usually reads low, and it failed its check on changes. For about 35 chalcogenide glasses and films at room temperature, it gave a median of about 0.75 of the measured value, and 0.6 to 1.15 for eight in ten. Most bulk selenides read about 0.7, as did Ge₂Sb₂Te₅, the best-measured film, while one laboratory's films and two Te-rich glasses mostly read high. It followed the changes among bulk Ge–Ga–Se glasses, but among like tellurides it did worse than assuming none. Other temperatures are unchecked, and many such glasses soften or crystallise below 600 K.", "at_300_k_w_per_m_k": 0.179, "along_x_y_and_z_at_300_k_w_per_m_k": [0.175, 0.174, 0.187], "by_temperature_w_per_m_k": {"100 K": 0.16, "150 K": 0.171, "200 K": 0.175, "250 K": 0.177, "300 K": 0.179, "400 K": 0.18, "500 K": 0.18, "600 K": 0.181}}, "dielectric_response": {"method": "Perturbation theory in r²SCAN+rVV10 by our DFT code, on one shifted k-point, with the ions' part from the harmonic modes at Γ. One soft mode can dominate that part in a cell.", "known_error": "These weren't checked against measurements, and defect levels in a quenched cell's gap can inflate them. In 99 chalcogenide cells the electronic constant was a median 6% above that of a method in VASP, and the static one 9%. In this cell, the program warned that the k-points may be too few for this response.", "electronic_dielectric_constant": 15.0, "static_dielectric_constant": 21.9, "mean_born_charges_e": {"As": -0.45, "Ge": 1.81, "Sb": 1.6, "Se": -2.01}}, "run_times": ["r²SCAN+rVV10 relaxation, perturbation theory with a field and Allen–Feldman sums in our DFT code (103 atoms): 1,163 s on 16 vCPUs (AMD EPYC)."]}